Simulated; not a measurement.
{"formula": "MgMn3I8", "space_group": "R-3m", "property": "refractive index and optical absorption", "method": {"name": "r²SCAN+U+rVV10 by independent particles, moved to HSE06's gap, without excitons, local fields, phonons or spin–orbit coupling", "program": "dft", "known_error": "We have no test on magnets, and in our tests on 54 other crystals with direct gaps over 1.2 eV, it missed the refractive index measured below the gap by 3% on average."}, "notes": ["In a magnet one shift for all transitions is crude, and those within an ion's own shell, which colour many such crystals, are missing. Local fields would lower the index and the absorption most for light polarised perpendicular to its layers. In our tests on four layered semiconductors, that index less the one within the layers was 0.2 to 0.6 too high, so a large birefringence may be half the real one, and a small one many times too small or of the wrong sign. If p, d or f levels of I form a band edge, spin–orbit coupling mixes them, which can brighten a weak or forbidden transition, though not one that parity forbids.", "Spin–orbit coupling, which is left out, narrows the band gap by an estimated 0.28 eV, and may move the onsets by as much.", "The onsets share the error of HSE06's gap. We have no test on such magnets, and in our tests on 44 magnetic insulators of 3d metals HSE06 missed the measured gap by 0.7 eV on average.", "The remaining notes are on the crystal's structure and ground state.", "In our tests on five chlorides and bromides, the gap in r²SCAN with a U was up to 1.5 eV too narrow.", "With spin–orbit coupling a gap in r²SCAN+U+rVV10 is usually too narrow, so it needn't be nearer the real one than the gap without.", "r²SCAN+U+rVV10 can choose the wrong magnetic order, or give one to a crystal that really has none."], "caution": "The crystal's structure or ground state is in some doubt; see the notes after the results.", "values": {"refractive_index_at_long_wavelengths": 2.14, "electronic_permittivity": 4.59, "refractive_index_at_589_nm": 2.22, "refractive_index_at_589_nm_by_polarisation": {"across c": 2.25, "along c": 2.18}, "birefringence_at_long_wavelengths": 0.052, "birefringence_at_589_nm": 0.063, "abbe_number": 20, "onset_of_direct_absorption_at_1_per_μm_eV": 3.94, "onset_above_band_gap_eV": 0.55, "onset_of_direct_absorption_at_10_per_μm_eV": 4.46, "direct_absorption_at_589_nm_per_μm": 0, "efficiency_of_an_ideal_solar_cell_0.5_μm_thick_by_direct_absorption_percent": 0.2}, "structure": {"cell": {"a": 8.292, "c": 20.612}, "sites": [["Mg", "3a", 0, 0, 0], ["Mn", "9e", 0.5, 0, 0], ["I", "6c", 0, 0, 0.2525], ["I", "18h", 0.1666, 0.8334, 0.5857]], "relaxed_in": "r²SCAN+U+rVV10 (U = 1.7 eV on Mn)", "starting_structure": "a calculated one from the Alexandria database"}, "ground_state": {"method": "r²SCAN+U+rVV10", "program": "dft", "energy_above_hull_meV_per_atom": 0, "magnetic_order": "antiferromagnetic"}, "notes_on_the_results": {"notes": ["Every transition is moved up by 0.44 eV, which makes the least direct gap 3.39 eV, as in HSE06. That is also its band gap.", "The transition across r²SCAN+U+rVV10's least direct gap is forbidden or nearly so: its Kane energy 2|p|²/m is under 0.01 eV. The first transition at that point whose mean Kane energy is 1 eV or more lies 1.06 eV higher.", "Direct absorption that is under 1 per μm, but can still matter in a thick piece, begins at the least direct gap of 3.39 eV.", "The polarisations' onsets lie close together: their spread, from where one reaches 1 per μm to where all do, is 0.08 eV.", "Up to 10 eV, the mean ε₂, smoothed by 0.1 eV, has peaks of 8.9 at 7.2 eV and 6.5 at 8.5 eV.", "The remaining notes are on the crystal's structure and ground state.", "The crystal's relaxation began in space group C2/m with 12 atoms in the primitive cell, and ended within 0.03 Å of the higher symmetry of space group R-3m.", "The ground state's band edges weren't searched for again with spin–orbit coupling, so its gap with that may be too wide."]}, "run_times": {"this_property": ["HSE06 single point with band energies (24 atoms, 15 k-points, bands at 5 k-points, spin-polarised): 2.0 min on 32 vCPUs (Intel Xeon).", "PBEsol+U single point (24 atoms, 3 k-points, spin-polarised): 9 s on 4 vCPUs (Intel Xeon).", "HSE06 single point (24 atoms, 15 k-points, spin-polarised): 51 s on 32 vCPUs (Intel Xeon).", "r²SCAN+U+rVV10 single point with independent-particle optics (24 atoms, 60 k-points, 30-point k-mesh for the optics, 361 bands, k·p interpolation between the k-points, spin-polarised): 4.6 min on 16 vCPUs (Intel Xeon).", "r²SCAN+U+rVV10 single point with independent-particle optics (24 atoms, 60 k-points, 1 k-point for the optics, 87 empty bands, spin-polarised): 1.7 min on 16 vCPUs (Intel Xeon).", "Together these used 3.2 vCPU-hours."]}}